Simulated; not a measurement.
{"formula": "Na5Tb4Si4O16F", "space_group": "I-4", "property": "orbital make-up of the electronic states", "method": {"name": "r²SCAN, with Löwdin's projections of the states", "program": "our DFT code", "known_error": "In our tests on 61 crystals, our DFT code and VASP agreed within 0.05 eV on a centre and 1 point on a share nine times in ten, but another choice of orbitals often changes a share by 10 to 60% of itself, and typically moves a centre by 0.1 eV, or by 0.3 for an early metal's d and 0.7 for a metal's p."}, "notes": ["Our DFT code projects the states on free atoms' orbitals, made orthogonal by Löwdin's method, and our own script averages over energy, so counts and shares are approximate.", "A shell's centre is the mean energy of the middle 80% of its filled states, over all its element's atoms, and its marks are the means around their 10% and 90% points. Its count includes its share of the bonds, so a formally empty shell has one too.", "What a shell has below the lowest energy that is counted, as in the 2s bands of N, O and F, is left out, so its count can be short.", "Energies are from the valence-band top, and states are counted down to −12 eV. A shell may have gaps between its marks, so its centre is a mean and needn't be a level. Weight in a distant band can pull a mark far out, and the centre too.", "The shares of the highest filled and the lowest empty state are means over any states that are degenerate with them. Those within 0.3 eV can differ, since a flatter band nearby can outweigh that state.", "The d shell of Tb is wide enough to take in part of the neighbours' states, so its weight in the filled states can be too high.", "The remaining notes are on the crystal's structure and ground state.", "Tb is calculated as trivalent, with its 4f electrons held in the core, so their moment and levels are left out. Its PAW file is pslibrary's, regenerated with an added f projector that was set by agreement with VASP.", "Tb's filled 4f level can really lie above the anions' bands, and narrow the gap greatly.", "The gap in r²SCAN is usually too narrow, unless a real 4f level lies inside it."], "caution": "Some of these results are doubtful; see the notes after them.", "values": {"filled_shells": {"Tb 5d": {"electrons_per_atom": 1.2, "centre_eV": -2.72, "lower_mark_eV": -4.8, "upper_mark_eV": -0.8}, "Si 3p": {"electrons_per_atom": 0.9, "centre_eV": -3.54, "lower_mark_eV": -4.3, "upper_mark_eV": -2.3}, "O 2p": {"electrons_per_atom": 5.1, "centre_eV": -1.94, "lower_mark_eV": -4.4, "upper_mark_eV": -0.3}, "F 2p": {"electrons_per_atom": 5.6, "centre_eV": -3.27, "lower_mark_eV": -4.4, "upper_mark_eV": -1.6}}, "shares_within_0.3_eV_of_the_valence_band_top_percent": {"O 2p": 96, "Tb 5d": 1, "the rest": 2}, "shares_within_0.3_eV_of_the_conduction_band_bottom_percent": {"Tb 5d": 8, "O 2p": 3, "Si 3p": 1, "the rest": 88}, "shares_of_the_highest_filled_state_percent": {"O 2p": 96, "Tb 5d": 2, "the rest": 1}, "shares_of_the_lowest_empty_state_percent": {"Tb 5d": 6, "O 2p": 1, "the rest": 92}}, "structure": {"cell": {"a": 11.59, "c": 5.411}, "sites": [["Na", "2a", 0, 0, 0], ["Na", "8g", 0.0891, 0.3945, 0.4889], ["Tb", "8g", 0.1157, 0.8177, 0.4761], ["Si", "8g", 0.1036, 0.2471, 0.9891], ["O", "8g", 0.0339, 0.208, 0.7416], ["O", "8g", 0.0486, 0.1853, 0.2313], ["O", "8g", 0.1092, 0.3869, 0.0191], ["O", "8g", 0.2032, 0.7644, 0.0657], ["F", "2b", 0, 0, 0.5]], "relaxed_in": "r²SCAN", "starting_structure": "a calculated one from the Materials Project"}, "ground_state": {"method": "r²SCAN", "program": "our DFT code", "energy_above_hull_meV_per_atom": 0, "magnetic_order_without_4f_moments": "none"}, "notes_on_the_results": {"notes": ["The rest of the states lies in shells that aren't named, such as most elements' outer s, or in no orbital, as between the atoms. At the conduction-band bottom it is so large that the named shells are a poor description. Most metals' empty p shells aren't projected on, so their neighbours' counts and shares take in part of that weight."]}, "run_times": {"this_property": ["Our DFT code, r²SCAN single point with density of states (30 atoms, 5×5×5 k-mesh, 12×12×12 k-mesh for the density of states): 2.9 min on 16 vCPUs (AMD EPYC)."]}}